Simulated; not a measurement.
{"formula": "Ba2InN", "space_group": "Cmcm", "property": "Bader charges", "method": {"name": "r²SCAN+rVV10, with Bader's analysis of the density", "program": "our DFT code", "known_error": "In our tests on over 100 crystals, our DFT code's and VASP's mean charges of an element differed by 0.01 e in the median, and by about 0.3 e at most, in perchlorates, where our DFT code's match a calculation with all the electrons."}, "notes": ["A Bader charge is not an oxidation state: in a salt it's usually smaller, and in an alloy it also counts how the atoms share the space.", "Our own script averages the atoms' charges, and gives any maximum of the density on a bond between two like atoms of a non-metal or metalloid to those atoms.", "Electrons between the atoms, as in an electride, count as an atom's unless the density has a maximum there."], "structure": {"cell": {"a": 3.784, "b": 22.007, "c": 5.667}, "sites": [["Ba", "4c", 0, 0.1141, 0.25], ["Ba", "4c", 0, 0.285, 0.25], ["In", "4c", 0, 0.465, 0.25], ["N", "4c", 0, 0.6987, 0.25]], "relaxed_in": "r²SCAN+rVV10", "starting_structure": "a calculated one from the Alexandria database"}, "values": {"mean_charges_e": {"Ba": 1.21, "In": -0.65, "N": -1.77}, "mean_basin_volumes_Å3": {"Ba": 28.6, "In": 41.7, "N": 19.1}}, "ground_state": {"method": "r²SCAN+rVV10", "program": "our DFT code", "energy_above_hull_meV_per_atom": 82, "magnetic_order": "none"}, "run_times": {"this_property": ["Our DFT code, r²SCAN+rVV10 single point with Bader charges (8 atoms, 450 k-points): 11 s on 16 vCPUs (AMD EPYC)."]}}